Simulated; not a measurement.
{"formula": "Cs2NaAsO4", "space_group": "P2_1/m", "property": "phonon spectrum", "method": {"name": "harmonic phonons by finite displacements in r²SCAN", "program": "The DFT code for the forces and phonopy 4.13 for the interpolation, with our own scripts for the force constants and sums", "known_error": "In our tests of r²SCAN on insulators without moments, the highest optical frequency at Γ, without any longitudinal shift, was typically 1.3% from the measured one (91 crystals) and the entropy at 298 K 1.2% (62), with nine in ten within about 6 and 4%, but one soft polar mode was 30% too low."}, "notes": ["The force constants are from frozen waves at 8 distinct wavevectors, on a superlattice that is at least 12 Å across.", "The LO–TO splitting is from Born charges and ε∞ found by perturbation theory with r²SCAN.", "The optical frequencies at Γ are without the shift of the longitudinal modes.", "The sums over the modes are given whether or not the crystal survives to each temperature, and leave out anharmonicity and thermal expansion.", "An instability between the calculated wavevectors could be missed, as could a weak one to a uniform strain.", "The Debye temperature is that of a Debye spectrum with the same mean frequency, and can lie far from the usual one, which rests on the sound waves.", "The dispersion's lines are in the reciprocal axes of the conventional cell, and run from Γ up to the wave that doubles the primitive cell. A point with * is interpolated, which is least sure for the lowest branches, and can make a real mode imaginary. At ζ = 0 the longitudinal modes have their shift for that direction.", "Wavevectors q are in the reciprocal axes of the conventional cell.", "The remaining notes are on the crystal's structure and ground state.", "The gap in r²SCAN is typically 20 to 30% too narrow, by our tests."], "values": {"has_imaginary_modes": false, "highest_frequency_cm-1": 837, "optical_frequencies_at_gamma_cm-1": [41, 44, 51, 60, 60, 66, 70, 78, 78, 84, 86, 93, 97, 98, 111, 113, 117, 134, 144, 150, 152, 191, 192, 210, 214, 215, 224, 297, 304, 327, 327, 372, 378, 380, 394, 395, 400, 772, 789, 794, 795, 796, 798, 800, 814], "highest_longitudinal_frequency_at_gamma_cm-1": 836, "frequencies_at_zone_boundary_cm-1": {"q = (1/2, 0, 0)": [29, 31, 43, 47, 51, 54, 61, 68, 69, 74, 77, 82, 86, 98, 101, 102, 106, 113, 122, 122, 136, 136, 140, 166, 191, 193, 208, 213, 220, 226, 297, 304, 330, 333, 375, 377, 386, 389, 413, 420, 773, 789, 792, 792, 800, 801, 806, 837], "q = (0, 1/2, 0)": [29, 29, 46, 46, 57, 57, 64, 64, 69, 69, 77, 77, 86, 86, 103, 103, 122, 122, 133, 133, 145, 145, 153, 153, 193, 193, 210, 210, 219, 219, 309, 309, 325, 325, 384, 384, 395, 395, 400, 400, 790, 790, 794, 794, 799, 799, 816, 816], "q = (1/2, 0, 1/2)": [33, 40, 42, 45, 50, 54, 54, 56, 64, 74, 86, 86, 91, 98, 99, 106, 106, 113, 115, 128, 139, 141, 143, 170, 191, 193, 209, 213, 217, 218, 298, 303, 327, 345, 375, 377, 378, 384, 416, 422, 773, 789, 791, 792, 800, 801, 817, 833], "q = (0, 0, 1/2)": [34, 35, 36, 42, 52, 53, 57, 59, 60, 67, 68, 75, 91, 95, 95, 96, 101, 107, 117, 122, 138, 145, 154, 154, 192, 193, 209, 215, 215, 240, 298, 302, 323, 331, 374, 378, 392, 394, 398, 420, 772, 789, 796, 796, 798, 799, 813, 835], "q = (0, 1/2, 1/2)": [41, 41, 51, 51, 54, 54, 60, 60, 66, 66, 79, 79, 90, 90, 102, 102, 121, 121, 137, 137, 143, 143, 156, 156, 193, 193, 206, 206, 219, 219, 312, 312, 325, 325, 376, 376, 395, 395, 406, 406, 788, 788, 791, 791, 798, 798, 823, 823], "q = (1/2, 1/2, 0)": [41, 41, 59, 59, 59, 59, 63, 63, 70, 70, 80, 80, 97, 97, 105, 105, 113, 113, 125, 125, 142, 142, 160, 160, 190, 190, 206, 206, 221, 221, 311, 311, 334, 334, 379, 379, 392, 392, 411, 411, 787, 787, 789, 789, 799, 799, 817, 817], "q = (1/2, 1/2, 1/2)": [41, 41, 55, 55, 60, 60, 62, 62, 70, 70, 91, 91, 103, 103, 106, 106, 115, 115, 122, 122, 145, 145, 154, 154, 189, 189, 208, 208, 219, 219, 316, 316, 327, 327, 380, 380, 392, 392, 412, 412, 788, 788, 795, 795, 799, 799, 813, 813]}, "dispersion_cm-1": {"(ζ, 0, 0)": {"ζ = 0": [0, 0, 0, 41, 44, 51, 60, 65, 66, 70, 78, 80, 85, 93, 93, 98, 106, 111, 113, 117, 134, 144, 150, 153, 191, 192, 210, 215, 224, 246, 297, 304, 327, 327, 372, 378, 380, 395, 400, 426, 772, 789, 794, 795, 796, 799, 814, 836], "ζ = 1/4*": [17, 30, 40, 45, 47, 55, 57, 66, 68, 69, 76, 79, 86, 98, 99, 105, 108, 108, 115, 117, 134, 141, 142, 162, 192, 192, 209, 214, 222, 237, 297, 304, 328, 331, 373, 379, 380, 395, 404, 424, 773, 789, 791, 795, 799, 802, 808, 837], "ζ = 1/2": [29, 31, 43, 47, 51, 54, 61, 68, 69, 74, 77, 82, 86, 98, 101, 102, 106, 113, 122, 122, 136, 136, 140, 166, 191, 193, 208, 213, 220, 226, 297, 304, 330, 333, 375, 377, 386, 389, 413, 420, 773, 789, 792, 792, 800, 801, 806, 837]}, "(0, ζ, 0)": {"ζ = 0": [0, 0, 0, 41, 44, 51, 60, 60, 66, 70, 78, 78, 83, 93, 97, 97, 98, 111, 114, 132, 134, 144, 150, 152, 192, 210, 214, 214, 215, 224, 297, 304, 327, 327, 378, 380, 395, 395, 400, 405, 789, 794, 795, 796, 798, 800, 814, 816], "ζ = 1/4*": [15, 27, 37, 49, 51, 52, 59, 59, 68, 70, 75, 79, 84, 91, 101, 108, 108, 115, 120, 130, 139, 146, 151, 152, 192, 202, 211, 215, 217, 221, 303, 307, 326, 326, 377, 388, 391, 396, 399, 404, 790, 792, 793, 796, 799, 804, 805, 820], "ζ = 1/2": [29, 29, 46, 46, 57, 57, 64, 64, 69, 69, 77, 77, 86, 86, 103, 103, 122, 122, 133, 133, 145, 145, 153, 153, 193, 193, 210, 210, 219, 219, 309, 309, 325, 325, 384, 384, 395, 395, 400, 400, 790, 790, 794, 794, 799, 799, 816, 816]}, "(0, 0, ζ)": {"ζ = 0": [0, 0, 0, 41, 44, 51, 60, 60, 66, 70, 78, 78, 85, 85, 93, 98, 111, 113, 117, 121, 134, 144, 150, 155, 191, 192, 210, 215, 215, 242, 297, 304, 327, 327, 372, 380, 393, 395, 400, 418, 772, 789, 795, 796, 797, 800, 814, 835], "ζ = 1/4*": [19, 21, 36, 43, 44, 52, 57, 58, 64, 67, 74, 77, 89, 90, 94, 98, 109, 110, 116, 117, 141, 142, 152, 155, 191, 193, 210, 215, 215, 241, 298, 303, 324, 330, 373, 379, 393, 394, 399, 419, 772, 789, 795, 796, 798, 799, 813, 835], "ζ = 1/2": [34, 35, 36, 42, 52, 53, 57, 59, 60, 67, 68, 75, 91, 95, 95, 96, 101, 107, 117, 122, 138, 145, 154, 154, 192, 193, 209, 215, 215, 240, 298, 302, 323, 331, 374, 378, 392, 394, 398, 420, 772, 789, 796, 796, 798, 799, 813, 835]}}, "density_of_states": {"bin_width_cm-1": 50, "percent_of_modes": [8, 22, 17, 7, 8, 1, 8, 9, 4, 0, 0, 0, 0, 0, 0, 11, 5]}, "mean_frequency_cm-1": 280, "mean_frequency_by_element_cm-1": {"Cs": 66, "Na": 198, "As": 318, "O": 397}, "debye_temperature_of_the_mean_frequency_K": 536, "widest_gap_cm-1": 346, "branch_groups": [{"branches": 24, "range_cm-1": [0, 170], "kinetic_energy_percent": {"Cs": 50, "O": 34, "As": 13}}, {"branches": 6, "range_cm-1": [188, 250], "kinetic_energy_percent": {"Na": 85, "O": 11}}, {"branches": 2, "range_cm-1": [297, 316], "kinetic_energy_percent": {"O": 98}}, {"branches": 2, "range_cm-1": [323, 345], "kinetic_energy_percent": {"O": 98}}, {"branches": 6, "range_cm-1": [372, 426], "kinetic_energy_percent": {"O": 76, "As": 22}}, {"branches": 8, "range_cm-1": [772, 837], "kinetic_energy_percent": {"O": 84, "As": 16}}], "zero_point_energy_meV_per_atom": 52.0, "vibrational_free_energy_meV_per_atom": {"50 K": 51, "100 K": 47, "200 K": 28, "298 K": 0, "600 K": -123, "1000 K": -342}, "vibrational_entropy_J_per_K_mol_atoms": {"50 K": 5.1, "100 K": 12.3, "200 K": 23.1, "298 K": 30.9, "600 K": 46.4, "1000 K": 58.6}, "isochoric_heat_capacity_J_per_K_mol_atoms": {"50 K": 7.8, "100 K": 13.1, "200 K": 18.1, "298 K": 20.5, "600 K": 23.4, "1000 K": 24.4}, "isochoric_specific_heat_at_298_K_J_per_g_K": 0.384, "mean_on_site_force_constant_N_per_m": {"Cs": 39, "Na": 56, "As": 778, "O": 218}, "rms_displacement_along_one_axis_at_298_K_Å": {"Cs": 0.138, "Na": 0.123, "As": 0.098, "O": 0.139}, "rms_displacement_along_one_axis_at_0_K_Å": {"Cs": 0.047, "Na": 0.065, "As": 0.04, "O": 0.07}, "rms_displacement_by_axis_at_298_K_Å": {"Cs": {"a": 0.145, "b": 0.139, "c": 0.13}, "Na": {"a": 0.119, "b": 0.125, "c": 0.124}, "As": {"a": 0.103, "b": 0.099, "c": 0.091}, "O": {"a": 0.144, "b": 0.142, "c": 0.132}}}, "structure": {"cell": {"a": 6.052, "b": 6.158, "c": 8.29, "beta": 92.25}, "sites": [["Cs", "2e", 0.1639, 0.25, 0.1878], ["Cs", "2e", 0.7017, 0.25, 0.4934], ["Na", "2e", 0.6389, 0.25, 0.9775], ["As", "2e", 0.2132, 0.25, 0.7613], ["O", "2e", 0.2023, 0.25, 0.5567], ["O", "2e", 0.9526, 0.25, 0.8306], ["O", "4f", 0.3543, 0.0283, 0.8325]], "relaxed_in": "r²SCAN", "starting_structure": "a measured one from the Crystallography Open Database"}, "ground_state": {"method": "r²SCAN", "program": "dft", "energy_above_hull_meV_per_atom": 0, "magnetic_order": "none"}, "notes_on_the_results": {"notes": ["The zone's boundary is listed only where a wave doubles the cell. The softest mode there has 72% of its kinetic energy on Cs and 22% on O, and moves the atoms mostly along b."]}, "run_times": {"this_property": ["r²SCAN single point, 33 runs (16 atoms, 32 k-points): 10 to 20 s each on 4 vCPUs (AMD EPYC), summing to 8.7 min.", "r²SCAN single point, 96 runs (32 atoms, 16 k-points): 9 to 16 s each on 16 vCPUs (AMD EPYC), summing to 20 min.", "r²SCAN DFPT permittivity and Born charges with their ground state (16 atoms, 36 k-points, further k-points of its own for the field's response): 19 s on 16 vCPUs (AMD EPYC).", "phonopy, phonon spectrum and thermal properties from given force constants (16 atoms): 4 s on 4 vCPUs (AMD EPYC).", "phonopy, phonon density of states from given force constants (16 atoms): 3 s on 4 vCPUs (AMD EPYC).", "phonopy, phonon dispersion from given force constants (16 atoms): 1 s on 4 vCPUs (AMD EPYC).", "Together these used 6.0 vCPU-hours."]}}